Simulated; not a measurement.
{"formula": "Ag5In3", "space_group": "Cmmm", "property": "optical response and colour of a metal", "method": {"name": "r²SCAN", "program": "dft", "known_error": "In our tests on 21 metals, its reflectance near 633 nm missed the measured one by 4 percentage points in the median, but by 19 to 28 in copper, TiN and AuAl₂, and in an earlier test by 38 in VN."}, "notes": ["The spectrum is that of independent particles, without local fields or spin–orbit coupling. The free electrons' damping isn't calculated, but taken as 0.1 eV. The transitions between bands are smeared by 0.1 eV, and their lifetimes, which would smooth peaks and dips, are left out.", "A reflectance is a flat surface's at normal incidence, and the colour is that of its mirror reflection in daylight. They and ε are means over polarisations. The film is free-standing and has that mean ε, and the sunlight is AM1.5G. The sphere is far smaller than the wavelength, and a value for a range is a mean over photon energy.", "r²SCAN puts the filled d bands of Ag too high, so any transitions from them begin too low, in a true metal by some tenths of an eV.", "The lowest plasmon is taken as the first energy at which ε₁ rises through zero with an ε₂ under 2, or under 5 if that zero is sharp. The strongest peak of energy loss can lie far higher. Over 8 eV ε₁ often grazes zero, so the plasmon can be many eV wide, and another zero could have counted. Its energy hasn't been tested against measurement."], "caution": "The crystal's structure or ground state is in some doubt; see the notes after the results.", "values": {"unscreened_plasma_energy_of_free_electrons_eV": 7.61, "least_unscreened_plasma_energy_over_polarisations_eV": 7.22, "polarisation_of_plasmon_and_onset": "none, as they are those of the mean ε", "lowest_plasmon_eV": 9.32, "interband_onset_eV": null, "reflectance_percent": {"450 nm": 75, "550 nm": 80, "633 nm": 82, "650 nm": 82}, "permittivity_at_633_nm": {"ε1": -22, "ε2": 14}, "interband_ε2": {"0.5 eV": 104, "0.75 eV": 69, "1 eV": 40, "1.25 eV": 28, "1.5 eV": 19, "2 eV": 13, "3 eV": 6.0, "5 eV": 3.0}, "plasmonic_quality_−ε1/ε2_at_633_nm": 1.6, "colour_CIELAB": {"L*": 92, "a*": 0, "b*": 3, "C*": 3}, "sunlight_absorbed_by_an_opaque_piece_percent": 16, "daylight_through_a_10_nm_film_percent": 26, "width_of_hyperbolic_range_eV": 0.0, "absorption_of_a_small_sphere_in_water_um2_per_um3": {"400 to 700 nm": 12, "700 to 1350 nm": 1.7}, "mean_interband_ε2_from_800_to_2500_nm": 48}, "structure": {"cell": {"a": 8.233, "b": 8.621, "c": 4.338}, "sites": [["Ag", "2a", 0, 0, 0], ["Ag", "4e", 0.25, 0.25, 0], ["Ag", "4h", 0.2576, 0, 0.5], ["In", "2b", 0.5, 0, 0], ["In", "4j", 0, 0.2316, 0.5]], "relaxed_in": "r²SCAN", "starting_structure": "a calculated one from the Alexandria database"}, "ground_state": {"method": "r²SCAN", "program": "dft", "energy_above_hull_meV_per_atom": 41, "magnetic_order": "none"}, "notes_on_the_results": {"notes": ["The free electrons' plasma energy is 7.61 eV (7.9 along a, 7.2 along b and 7.7 along c). With the transitions between bands, the lowest plasmon lies at 9.32 eV, where the mean ε₁ rises through zero and ε₂, with the free electrons' part, is 1.5.", "The mean ε₂ of the transitions between bands is already over 1 at 0.3 eV, the lowest energy that is looked at, so no onset is given. A clear window, in which it stays under 1 just above the plasmon, is looked for only where the plasmon lies under 5 eV.", "At 633 nm, depending on the polarisation, it reflects 80% along a, 83% along b and 82% along c, a contrast of 3 points.", "The absorption of a small sphere of it in water has no strong, clear peak between 0.5 and 5 eV, but rises to 147 μm² per μm³ by 5 eV. The sphere's plasmon needs ε₁ near −3.5 and a small ε₂.", "The remaining notes are on the crystal's structure and ground state.", "Another structure of this formula, one from Alexandria in space group C2/c, lies 17 meV per atom below the crystal."]}, "run_times": {"this_property": ["r²SCAN single point with independent-particle optics (8 atoms, 384 k-points, 192-point k-mesh for the optics, 113 bands, k·p interpolation between the k-points): 2.1 min on 4 vCPUs (Intel Xeon)."]}}